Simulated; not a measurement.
{"formula": "CdSb", "space_group": "Pbca", "property": "the electronic and static permittivities, Born charges and optical vibrations at Γ", "method": {"name": "the dielectric response, starting from the crystal as relaxed in r²SCAN", "program": "our DFT code", "run_in": "r²SCAN", "as_run": ["Our DFT code calculated the response to a field and the vibrations at Γ by perturbation theory in r²SCAN, for the relaxed crystal. The k-mesh may be coarse for the vibrations. It wasn't refined further, since a small error in their forces would change the static permittivity by under 4%."], "by_quantity": ["birefringence: r²SCAN, of the electrons alone, at long wavelengths; in size", "refractive index: r²SCAN, of the electrons alone, at long wavelengths"], "in_general": "Perturbation theory gives the electronic permittivity and, except in most magnets, the Born charges. Where it can't take the ground state's functional, another stands in. Harmonic vibrations give the ions' part. Against measurements, r²SCAN's electronic permittivity was typically 5% off (HSE06's 2%), at worst 31% high or 66% low, and the top frequency 3%. Across 120 crystals, r²SCAN's static permittivity was typically 4% off below 20, and 21% above. Our DFT code gives the electrons' response and force constants. A repeat uses VASP. Our own scripts take slopes where runs give only forces or Berry phases, impose symmetry and sum rules, find the modes, and apply Gonze and Lee's formulas.", "caveats": ["In our tests r²SCAN's ε∞ was 7% above measurement in GaAs, but 29% in Cu₂O, whose band edge has d states."]}, "notes": ["Our DFT code calculated the response to a field and the vibrations at Γ by perturbation theory in r²SCAN, for the relaxed crystal. The k-mesh may be coarse for the vibrations. It wasn't refined further, since a small error in their forces would change the static permittivity by under 4%."], "caution": "Some of these results are doubtful; see the notes after them.", "structure": {"cell": {"a": 6.544, "b": 8.325, "c": 8.637}, "sites": [["Cd", "8c", 0.0454, 0.1202, 0.1332], ["Sb", "8c", 0.1389, 0.5737, 0.8971]], "relaxed_in": "r²SCAN", "starting_structure": "a measured one from the Crystallography Open Database"}, "values": {"electronic_permittivity": 20.7, "static_permittivity": 29.8, "refractive_index": 4.549, "birefringence": 0.187, "lowest_optical_vibration_at_Γ_in_cm⁻¹": 29, "highest_vibration_at_Γ_without_the_longitudinal_shift_in_cm⁻¹": 173, "highest_vibration_at_Γ_with_the_longitudinal_shift_in_cm⁻¹": 173}, "notes_on_the_results": {"notes": ["Electronic permittivity ε∞, with the ions held: 21.63 along a, 19.93 along b and 20.53 along c, with a mean of 20.70. Well below the gap and above the vibrations, the mean gives a refractive index of 4.549, and the birefringence is 0.187. In r²SCAN, whose gaps are usually too narrow, the least direct gap is only 0.56 eV, so the index and the figures that follow from it may be too large. In our tests r²SCAN's ε∞ was 7% above measurement in GaAs, but 29% in Cu₂O, whose band edge has d states.", "Born charges in e, as means over directions: Cd +2.36 (principal values +1.67, +2.61 and +2.81), Sb −2.36 (principal values −3.15, −2.75 and −1.20).", "Static permittivity, with the ions free and the cell held: 30.3 along a, 30.1 along b and 29.0 along c, with a mean of 29.8. Of the 9.10 that the ions add to the mean, 2.20 comes from the vibration at 29 cm⁻¹ (kinetic energy 83% Cd and 17% Sb), 1.26 from that at 53 cm⁻¹ (69% Sb and 31% Cd) and 1.01 from that at 47 cm⁻¹ (70% Sb and 30% Cd). The polar vibrations' mean frequency, weighted by what each adds and taken over inverse squares, is 48 cm⁻¹.", "Optical vibrations at Γ, without the longitudinal shift, run from 29 to 173 cm⁻¹, and number 45. The lowest one's kinetic energy is 83% Cd and 17% Sb, and the highest one's 90% Sb. With the field that a long polar wave brings, the polar vibrations reach 167 cm⁻¹ at most, so the highest frequency is still the 173 of one that isn't polar."], "on_the_method": {"caveats": ["In r²SCAN, whose gaps are usually too narrow, the least direct gap is only 0.56 eV, so the index and the figures that follow from it may be too large."]}}, "run_times": {"this_calculation": ["Our DFT code, r²SCAN DFPT Γ-point phonons, permittivity and Born charges with their ground state (16 atoms, 96 k-points, 2,016-point k-mesh for the field's response in a reduced basis): 16 min on 32 vCPUs (AMD EPYC)."]}}